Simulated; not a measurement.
{"formula": "Ba8Ge2P", "space_group": "C2/m", "property": "Bader charges", "method": {"name": "r²SCAN, with Bader's analysis of the density", "program": "our DFT code", "known_error": "In our tests on over 100 crystals, our DFT code's and VASP's mean charges of an element differed by 0.01 e in the median, and by about 0.3 e at most, in perchlorates, where our DFT code's match a calculation with all the electrons."}, "notes": ["Sites are numbered by element in the order of the structure's list, and are given only where an element's atoms differ by 0.05 e or more.", "A Bader charge is not an oxidation state: in a salt it's usually smaller, and in an alloy it also counts how the atoms share the space.", "Our own script averages the atoms' charges, and gives any maximum of the density on a bond between two like atoms of a non-metal or metalloid to those atoms.", "Electrons between the atoms, as in an electride, count as an atom's unless the density has a maximum there."], "caution": "The crystal's structure or ground state is in some doubt; see the notes after the results.", "structure": {"cell": {"a": 23.049, "b": 5.385, "c": 7.708, "beta": 104.3}, "sites": [["Ba", "4i", 0.0894, 0, 0.4164], ["Ba", "4i", 0.1679, 0, 0.9816], ["Ba", "4i", 0.2744, 0, 0.6655], ["Ba", "4i", 0.4572, 0, 0.1739], ["Ge", "4i", 0.3175, 0, 0.2686], ["P", "2a", 0, 0, 0]], "relaxed_in": "r²SCAN", "starting_structure": "a calculated one from the Alexandria database"}, "values": {"mean_charges_e": {"Ba": 0.79, "Ge": -2.15, "P": -2.03}, "charges_of_unlike_sites_e": {"Ba1": 0.63, "Ba2": 0.94, "Ba3": 0.7, "Ba4": 0.89}, "mean_basin_volumes_Å3": {"Ba": 39.7, "Ge": 50.2, "P": 45.9}}, "ground_state": {"method": "r²SCAN", "program": "our DFT code", "energy_above_hull_meV_per_atom": 77, "magnetic_order": "ferromagnetic", "kind_of_order_is_decided_in_this_method": false}, "notes_on_the_results": {"notes": ["The remaining notes are on the crystal's structure and ground state.", "DFT often gives a metal weak moments that the real one lacks, so this one's may not be real."]}, "run_times": {"this_property": ["Our DFT code, r²SCAN single point with Bader charges, 2 runs (11 atoms, 225 k-points, spin-polarised): 42 s to 4.7 min each on 16 vCPUs."]}}